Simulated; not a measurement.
{"formula": "SrAl4", "space_group": "I4/mmm", "property": "dilute substitutional solute", "of": {"solute": "S"}, "method": {"name": "r²SCAN supercell, relaxed in a fixed cell and corrected for its strain", "program": "dft", "known_error": "In pure non-magnetic metals, plain r²SCAN missed 22 measured heats of solution by 0.13 eV on average and up to 0.5, 32 changes of volume by 0.6 Å³ and up to 3.8, with transition metals' the worst, and 18 bindings with a vacancy by 0.07 eV and up to 0.2, and all three heats at saturation were 0.3 to 0.7 eV too high; no compound was checked."}, "notes": ["One atom of S took the place of one of Al or Sr in a supercell of 50 atoms that repeats every 10.0 Å, and the atoms were relaxed in the fixed cell. Each of three unlike sites was calculated.", "Only the kinds of vacancy beside the solute were calculated, and the host's commonest may be another.", "An element's sites are numbered in the order in which the structure lists them."], "values": {"replaces": "Al", "site": ["Al", "4e", 0, 0, 0.3833], "heat_of_solution_from_its_element_eV": -1.06, "chemical_potential_of_the_replaced_atom_for_that_heat_from_its_element_eV": -0.2, "heat_of_solution_at_saturation_eV": 2.77, "change_of_volume_Å3_per_solute_atom": 6.4, "strongest_binding_with_a_neighbouring_vacancy_eV": 0.69, "that_vacancy_is_of": "Al"}, "structure": {"cell": {"a": 4.455, "c": 11.208}, "sites": [["Sr", "2a", 0, 0, 0], ["Al", "4d", 0, 0.5, 0.25], ["Al", "4e", 0, 0, 0.3833]], "relaxed_in": "r²SCAN", "starting_structure": "a calculated one from the Materials Project"}, "ground_state": {"method": "r²SCAN", "program": "dft", "energy_above_hull_meV_per_atom": 0, "magnetic_order": "none"}, "notes_on_the_results": {"notes": ["Its heat of solution on Al2 is −1.06 eV, counted from orthorhombic S₈ (space group Fddd), so dissolving it gives off heat. That is for the growth of the host that favours the solute most, with a chemical potential, counted from the element at 0 K, of −0.20 eV for Al, in equilibrium with solid SrAl₂ from the Materials Project. The heat would be −0.41 eV on Al1 and 1.56 eV on Sr, in the growth that favours each. So those differences needn't be site preferences. The S prefers the site of Al2 to that of Sr by 3.42 eV where the host is grown poorest in Al, and the site of Al2 to that of Sr by 2.42 eV where it is poorest in Sr. At saturation the heat on Al2 is 2.77 eV, with chemical potentials, counted from the elements at 0 K, of −3.63 eV for S and 0.00 eV for Al, in equilibrium with elemental Al and solid SrS from the Materials Project. The higher the heat at saturation, the less dissolves.", "With the S on Al2, relaxing moves the nearest atoms: 5 Al by 0.06 to 0.42 Å outwards. The S ends 0.80 Å off the site, and as nearest neighbours has 1 Al at 2.23 Å. By the cell's stress and the host's bulk modulus, each atom of S would swell the crystal by 6.4 Å³, or 29% of a mean atom's volume. This state has no moments, and no run started with one on the solute.", "On Al1 the S would change the volume by +5.1 Å³, ends 0.81 Å off the site, and has 3 Al at 2.45 to 2.48 Å and 1 Sr at 2.94 Å. On Sr it would change the volume by −4.7 Å³, ends 0.74 Å off the site, and has 3 Al at 2.31 to 2.58 Å.", "Its binding energy with a vacancy of Al2 at 2.62 Å is 0.69 eV, so they attract. There the S, which is on Al2, moves 0.21 Å away from the empty site. With other neighbours it is 0.66 eV for Al1 at 2.68 Å. Each is counted from the solute and the vacancy in cells of their own, with every cell corrected for its strain. A lone vacancy takes 0.88 eV on Al2 and 0.92 eV on Al1, in the growth for which the heat of solution is given.", "No site between the atoms was calculated. Each cell was relaxed again after the S, or a lone vacancy's neighbour, had been pushed 0.3 Å off its place, so that no symmetry could hold it. That lowered the cell's energy by 0.23 eV for the lone S on Sr, and the results above are for that form. A lower form may still have been missed. Zero-point motion and the entropy of vibrations are left out."]}, "run_times": {"this_property": ["Choice of a supercell: 3 s on 16 vCPUs (AMD EPYC).", "r²SCAN single point (5 atoms, 1,440 k-points): 14 s on 16 vCPUs (AMD EPYC).", "r²SCAN single point, 12 runs: from 13 s (5 atoms, 1,440 k-points) to 3.5 min (50 atoms, 144 k-points) on 16 vCPUs (AMD EPYC), summing to 25 min.", "r²SCAN relaxation in a fixed cell, 22 runs (18 k-points): from 24 s to 73 s (both of those: 50 atoms, 9 steps) on 16 vCPUs (AMD EPYC), summing to 15 min.", "Together these used 11 vCPU-hours.", "Its runs, timed or not, include those on the perfect crystal, but not any shared ones behind its elements' energies and its competing phases."]}}